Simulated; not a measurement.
{"formula": "BOF", "space_group": "Cm", "property": "large polarons", "method": {"name": "r²SCAN+rVV10, by Fröhlich's model and Feynman's solution of it, from the band masses, the Born charges and the vibrations at Γ, with the response to a field in r²SCAN", "program": "dft", "known_error": "In our tests on six simple semiconductors and halides, the electrons' coupling lay within 20% of the value that follows from measurements in five (listed by Devreese, arXiv:cond-mat/0004497) and was half of it in CuCl (whose measured phonon we took from memory), and holes, edges of d or f bands and compounds of Pb, Bi or Po weren't tested."}, "notes": ["Masses are in electron masses, at the polar phonons' energy from each band edge, and α is the Fröhlich coupling. The model leaves out short-range forces, which can trap a carrier whatever its α.", "Here k is in the reciprocal vectors of the cell that is given.", "The remaining notes are on the crystal's structure and ground state.", "The gap in r²SCAN+rVV10 is typically 20 to 30% too narrow, by our tests."], "caution": "Some of these results are doubtful; see the notes after them.", "values": {"electron_frohlich_coupling": null, "electron_polaron_binding_meV": null, "electron_polaron_mass_m_e": null, "hole_frohlich_coupling": 2.74, "hole_polaron_binding_meV": null, "hole_polaron_mass_m_e": null, "mean_longitudinal_polar_phonon_meV": 141}, "structure": {"cell": {"a": 7.909, "b": 2.399, "c": 3.489, "beta": 95.72}, "sites": [["B", "2a", 0, 0, 0], ["O", "2a", 0.435, 0, 0.8631], ["F", "2a", 0.1293, 0, 0.2742]], "relaxed_in": "r²SCAN+rVV10", "starting_structure": "a calculated one from the Alexandria database"}, "ground_state": {"method": "r²SCAN+rVV10", "program": "dft", "energy_above_hull_meV_per_atom": 81, "magnetic_order": "none"}, "notes_on_the_results": {"notes": ["ε∞ is 2.10 and ε₀ is 3.02, and 1/ε∞ − 1/ε₀, as a mean over directions, is 0.137. The longitudinal polar modes that screen most lie between 86 and 191 meV.", "Electrons, at the zone-boundary point k = (0.5, 0.5, 0): the conductivity mass is 1.5, and α uses ⟨√m⟩² = 3.1. Summed over the polar modes, α is 2.20, and with a mean phonon of 136 meV the length √(ħ/2mω) is 3.0 Å. The polaron is bound by 309 meV, and its mass is 4.0. With the band's anisotropy, the coupling is taken to add to the polaron's mass as α = 4.04 would in a round band. By direction and band, the masses run from about 0.57 to 67 or more, so one mass stands for them only roughly. So heavy a carrier, with so short a length, may really be a small polaron, which this model doesn't describe. None of these numbers for the electrons counts as a value, since in r²SCAN+rVV10 another valley at Γ, or a flat stretch of the band, lies within 0.05 eV of their edge, and the model leaves that out.", "Holes, at the zone-boundary point k = (0.5, 0.5, 0): the conductivity mass is 2.2, and α uses ⟨√m⟩² = 4.7. Summed over the polar modes, α is 2.74, and with a mean phonon of 136 meV the length √(ħ/2mω) is 2.4 Å. The polaron is bound by 389 meV, and its mass is 6.8. With the band's anisotropy, the coupling is taken to add to the polaron's mass as α = 4.48 would in a round band. By direction and band, the masses run from about 0.88 to 73 or more, so one mass stands for them only roughly. The polaron's binding and mass count as no value, and α is rough, since the length is too short for a model that treats the crystal as a continuum.", "In this method a strain lowers the structure's energy, so it is mechanically unstable, and these values are for it undistorted.", "The remaining notes are on the crystal's structure and ground state.", "The crystal lies 81 meV per atom above another structure of this formula, one from our own calculations in space group Pbca, whose strongest bonds, judged by their lengths, form layers."]}, "run_times": {"this_property": ["r²SCAN+rVV10 finite-difference Γ-point phonons with their ground state (3 atoms, 288 k-points): 17 s on 16 vCPUs (Intel Xeon).", "r²SCAN DFPT permittivity and Born charges with their ground state (3 atoms, 288 k-points, further k-points of its own for the field's response): 9 s on 4 vCPUs (Intel Xeon).", "r²SCAN+rVV10 single point with band energies, 4 runs (3 atoms, 288 k-points): from 6 s (bands at 14 k-points) to 7 s (bands at 20 k-points) on 4 vCPUs (Intel Xeon), summing to 26 s.", "Together these used 6.9 vCPU-minutes."]}}